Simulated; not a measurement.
{"formula": "NaSrP3O9", "space_group": "P-1", "property": "band gap", "method": {"name": "HSE06, without phonons or spin–orbit coupling, but for the values that name the coupling", "program": "dft"}, "notes": ["HSE06's band edges were sought on its k-mesh, at points where the ground state's bands lie at or near their edges, and where its own levels pointed to a narrower gap. So a place that symmetry doesn't fix is usually taken from those bands, and is only rough.", "Coordinates of k are in the reciprocal axes of the conventional cell."], "structure": {"cell": {"a": 6.826, "b": 7.158, "c": 7.733, "alpha": 83.95, "beta": 80.48, "gamma": 82.96}, "sites": [["Na", "2i", 0.0354, 0.1299, 0.1555], ["Sr", "2i", 0.4888, 0.769, 0.857], ["P", "2i", 0.1032, 0.6186, 0.2232], ["P", "2i", 0.2975, 0.8356, 0.4442], ["P", "2i", 0.3342, 0.2886, 0.7715], ["O", "2i", 0.1315, 0.3539, 0.6992], ["O", "2i", 0.147, 0.7642, 0.0726], ["O", "2i", 0.1615, 0.4152, 0.2], ["O", "2i", 0.1894, 0.6683, 0.3918], ["O", "2i", 0.2462, 0.8437, 0.6377], ["O", "2i", 0.2699, 0.0087, 0.3228], ["O", "2i", 0.3196, 0.1148, 0.8983], ["O", "2i", 0.416, 0.4436, 0.8423], ["O", "2i", 0.4683, 0.2444, 0.5868]], "relaxed_in": "r²SCAN", "starting_structure": "a calculated one from the Materials Project"}, "values": {"band_gap_eV": 7.49, "gap_type": "indirect", "valence_top_at": "near k = (0.11, −0.1, 0.35)", "conduction_bottom_at": "Γ", "least_direct_gap_eV": 7.53, "least_direct_gap_at": "Γ", "band_gap_with_spin_orbit_eV": 7.5}, "ground_state": {"method": "r²SCAN", "program": "dft", "energy_above_hull_meV_per_atom": 0, "band_gap_eV": 6.32, "magnetic_order": "none"}, "notes_on_the_results": {"notes": ["The gap with spin–orbit coupling is HSE06's, plus the 0.01 eV that the coupling adds to the gap in r²SCAN on this structure."], "on_the_method": {"known_error": "In our tests on 19 crystals other than halides to which it gave over 6 eV, HSE06 missed the measured gap, mostly an edge of absorption, by 0.65 eV on average, and was usually too narrow."}}, "run_times": {"this_property": ["HSE06 single point with band energies (28 atoms, 16 k-points, bands at 1 k-point): 26 s on 16 vCPUs (AMD EPYC).", "r²SCAN+SOC single point with band energies (28 atoms, 36 k-points, with a search for the band edges over many further k-points): 35 s on 16 vCPUs (AMD EPYC).", "Together these used 16 vCPU-minutes.", "Of these, the runs added for a study of the band edges with spin–orbit coupling (methods run: r²SCAN+SOC) used 9.3 vCPU-minutes.", "A calculation may also rest on runs that weren't added for it."]}}